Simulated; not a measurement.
{"formula": "NaHg2OsO4", "space_group": "I-4m2", "property": "orbital make-up of the electronic states", "method": {"name": "r²SCAN+rVV10, with Löwdin's projections of the states", "program": "our DFT code", "known_error": "In our tests on 61 crystals, our DFT code and VASP agreed within 0.05 eV on a centre and 1 point on a share nine times in ten, but another choice of orbitals often changes a share by 10 to 60% of itself, and typically moves a centre by 0.1 eV, or by 0.3 for an early metal's d and 0.7 for a metal's p."}, "notes": ["Our DFT code projects the states on free atoms' orbitals, made orthogonal by Löwdin's method, and our own script averages over energy, so counts and shares are approximate.", "A shell's centre is the mean energy of the middle 80% of its filled states, over all its element's atoms, and its marks are the means around their 10% and 90% points. Its count includes its share of the bonds, so a formally empty shell has one too.", "What a shell has below the lowest energy that is counted, as in the 2s bands of N, O and F, is left out, so its count can be short.", "Energies are from the valence-band top, and states are counted down to −12 eV, or −17 for Hg 5d. A shell may have gaps between its marks, so its centre is a mean and needn't be a level. Weight in a distant band can pull a mark far out, and the centre too.", "The shares of the highest filled and the lowest empty state are means over any states that are degenerate with them. Those within 0.3 eV can differ, since a flatter band nearby can outweigh that state.", "The rest of the states lies in shells that aren't named, such as most elements' outer s, or in no orbital, as between the atoms. Most metals' empty p shells aren't projected on, so their neighbours' counts and shares take in part of that weight.", "These states are calculated without spin–orbit coupling, which would split Hg 5d and Os 5d.", "The remaining notes are on the crystal's structure and ground state.", "Without a U, the gap in r²SCAN+rVV10 of a compound with moments on an open d shell can be several times too narrow.", "The magnetic orders were compared without spin–orbit coupling, which is strong on Os, and can change which is lowest.", "r²SCAN+rVV10 can choose the wrong magnetic order, or give one to a crystal that really has none."], "structure": {"cell": {"a": 6.73, "c": 7.916}, "sites": [["Na", "2a", 0, 0, 0], ["Hg", "2b", 0, 0, 0.5], ["Hg", "2c", 0, 0.5, 0.25], ["Os", "2d", 0, 0.5, 0.75], ["O", "8i", 0.296, 0, 0.1153]], "relaxed_in": "r²SCAN+rVV10", "starting_structure": "a calculated one from the Alexandria database"}, "values": {"filled_shells": {"Hg 5d": {"electrons_per_atom": 10.0, "centre_eV": -5.83, "lower_mark_eV": -6.0, "upper_mark_eV": -5.7}, "Os 5d": {"electrons_per_atom": 4.8, "centre_eV": -7.58, "lower_mark_eV": -8.0, "upper_mark_eV": -3.5}, "O 2p": {"electrons_per_atom": 4.7, "centre_eV": -5.12, "lower_mark_eV": -7.8, "upper_mark_eV": -3.3}}, "shares_within_0.3_eV_of_the_valence_band_top_percent": {"O 2p": 56, "Os 5d": 40, "the rest": 4}, "shares_within_0.3_eV_of_the_conduction_band_bottom_percent": {"O 2p": 52, "Os 5d": 40, "the rest": 8}, "shares_of_the_highest_filled_state_percent": {"O 2p": 56, "Os 5d": 40, "the rest": 4}, "shares_of_the_lowest_empty_state_percent": {"O 2p": 51, "Os 5d": 40, "the rest": 8}}, "ground_state": {"method": "r²SCAN+rVV10", "program": "our DFT code", "energy_above_hull_meV_per_atom": 168, "magnetic_order": "antiferromagnetic"}, "run_times": {"this_property": ["Our DFT code, r²SCAN+rVV10 single point with density of states (16 atoms, 100 k-points, 567-point k-mesh for the density of states, spin-polarised): 61 s on 16 vCPUs (Intel Xeon)."]}}